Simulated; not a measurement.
{"formula": "Ba3As4O", "space_group": "P2_1/c", "property": "refractive index and optical absorption", "method": {"name": "r²SCAN+rVV10 by independent particles, moved to HSE06's gap, without excitons, local fields, phonons or spin–orbit coupling", "program": "dft", "known_error": "In our tests on 54 crystals with direct gaps over 1.2 eV, it missed the refractive index measured below the gap by 3% on average, while Abbe numbers were about a quarter too high, and absorption near the edge was often only half the measured."}, "caution": "The crystal's structure or ground state is in some doubt; see the notes after the results.", "structure": {"cell": {"a": 6.5, "b": 12.283, "c": 12.264, "beta": 112.46}, "sites": [["Ba", "4e", 0.0861, 0.061, 0.216], ["Ba", "4e", 0.283, 0.5667, 0.0495], ["Ba", "4e", 0.3273, 0.2214, 0.9972], ["As", "4e", 0.1556, 0.1485, 0.6969], ["As", "4e", 0.1757, 0.7165, 0.7533], ["As", "4e", 0.2287, 0.6482, 0.5797], ["As", "4e", 0.4411, 0.0306, 0.8344], ["O", "4e", 0.3226, 0.0923, 0.4266]], "relaxed_in": "r²SCAN+rVV10", "starting_structure": "a guess, made by putting other elements into another crystal's structure, and relaxing or resizing it with learned potentials"}, "values": {"refractive_index_at_long_wavelengths": 3.02, "electronic_permittivity": 9.15, "refractive_index_at_589_nm": 3.45, "refractive_index_at_589_nm_by_polarisation": {"nearly perpendicular to the ab plane": 3.14, "along b": 3.21, "at 3° from a": 4.0}, "birefringence_at_long_wavelengths": 0.512, "birefringence_at_589_nm": 0.869, "abbe_number": null, "onset_of_direct_absorption_at_1_per_μm_eV": 1.05, "onset_above_band_gap_eV": 0.07, "onset_of_direct_absorption_at_10_per_μm_eV": 1.92, "direct_absorption_at_589_nm_per_μm": 16, "efficiency_of_an_ideal_solar_cell_0.5_μm_thick_by_direct_absorption_percent": 28.3}, "ground_state": {"method": "r²SCAN+rVV10", "program": "dft", "energy_above_hull_meV_per_atom": 4, "magnetic_order": "none"}, "notes_on_the_results": {"notes": ["Every transition is moved up by 0.37 eV, which makes the least direct gap 1.03 eV, as in HSE06. The band gap in HSE06 is 0.97 eV, and without phonons nothing is absorbed between the two.", "The transition across r²SCAN+rVV10's least direct gap, at Γ, is weak: its Kane energy 2|p|²/m is 0.16 eV, as a mean over polarisations. The first transition at that point whose mean Kane energy is 1 eV or more lies 1.01 eV higher.", "Some polarisation reaches 1 per μm at 1.03 eV, and at 1.31 eV all of them do, a spread of 0.28 eV. The first polarisation lies along b and the last nearly perpendicular to the ab plane, 90° apart.", "Up to 8 eV, the mean ε₂, smoothed by 0.1 eV, has a peak of 9.4 at 5.0 eV.", "Light of 589 nm lies above the direct gap, so the index there is the real part of a complex one, which we haven't tested and which can change fast with the wavelength. The mean index doesn't rise from 656 nm to 486, where it is 3.39 and 3.20, so it has no Abbe number.", "The mean indices, the absorption, its onsets and the efficiency are from n and k averaged over the three principal polarisations, whose permittivities are the eigenvalues of the complex tensor. The electronic permittivity is the mean of those eigenvalues in the static limit, and so needn't be the mean index squared. At 589 nm the three polarisations have indices of 3.14, 3.21 and 4.00, and coefficients 4πk/λ of 8.7, 12 and 27 per μm. The onsets that are given for single polarisations are for linear ones, which needn't be these. Where the polarisations differ much, a real film or powder can be far from their mean, depending on its grains' size and orientation.", "Sunlight (AM1.5G) offers 49.7 mA/cm² above the band gap of 0.97 eV, of which a film 500 nm thick on a mirror, with no reflection at its front, absorbs 45.1 by direct transitions. With only the radiative loss of a perfect absorber with that gap, a film's efficiency would be 28.3%.", "The onsets share the error of HSE06's gap. In our tests on 27 semiconductors to which it gave under 1 eV, HSE06 missed the measured gap by 0.2 eV on average.", "The remaining notes are on the crystal's structure and ground state.", "At its size, the gap in r²SCAN+rVV10 is typically 20 to 40% too narrow, by our tests, and can be under half the real one."]}, "run_times": {"this_property": ["HSE06 single point with band energies (32 atoms, 8 k-points, bands at 5 k-points): 52 s on 32 vCPUs (AMD EPYC).", "r²SCAN+rVV10 single point with independent-particle optics (32 atoms, 45 k-points, 412 bands, k·p interpolation between the k-points): 1.8 min on 16 vCPUs (AMD EPYC).", "r²SCAN+rVV10 single point with independent-particle optics (32 atoms, 45 k-points, 1 k-point for the optics, 109 empty bands): 70 s on 16 vCPUs (AMD EPYC).", "Together these used 75 vCPU-minutes."]}}